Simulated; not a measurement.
{"formula": "C12H14I6N2", "space_group": "P-1", "property": "Bader charges", "method": {"name": "r²SCAN+rVV10, with Bader's analysis of the density", "program": "our DFT code", "known_error": "In our tests on over 100 crystals, our DFT code's and VASP's mean charges of an element differed by 0.01 e in the median, and by about 0.3 e at most, in perchlorates, where our DFT code's match a calculation with all the electrons."}, "notes": ["Sites are numbered by element in the order of the structure's list, and are given only where an element's atoms differ by 0.05 e or more.", "A Bader charge is not an oxidation state: in a salt it's usually smaller, and in an alloy it also counts how the atoms share the space.", "Our own script averages the atoms' charges, and gives any maximum of the density on a bond between two like atoms of a non-metal or metalloid to those atoms.", "The values leave out spin–orbit coupling.", "The remaining notes are on the crystal's structure and ground state.", "With spin–orbit coupling a gap in r²SCAN+rVV10 is usually too narrow, so it needn't be nearer the real one than the gap without."], "caution": "The crystal's structure or ground state is in some doubt; see the notes after the results.", "structure": {"cell": {"a": 7.592, "b": 7.626, "c": 9.363, "alpha": 94.34, "beta": 85.97, "gamma": 107.68}, "sites": [["C", "2i", 0.0199, 0.0408, 0.4297], ["C", "2i", 0.0774, 0.9117, 0.7995], ["C", "2i", 0.1162, 0.9956, 0.6713], ["C", "2i", 0.13, 0.2995, 0.0352], ["C", "2i", 0.1949, 0.1581, 0.3919], ["C", "2i", 0.2281, 0.2356, 0.2609], ["H", "2i", 0.0145, 0.2421, 0.9661], ["H", "2i", 0.1806, 0.9306, 0.878], ["H", "2i", 0.1455, 0.4449, 0.0626], ["H", "2i", 0.2553, 0.0852, 0.6518], ["H", "2i", 0.3092, 0.1924, 0.4619], ["H", "2i", 0.2582, 0.2858, -0.0177], ["H", "2i", 0.3623, 0.326, 0.2274], ["N", "2i", 0.0929, 0.2014, 0.1681], ["I", "2i", 0.2408, 0.5338, 0.709], ["I", "2i", 0.3139, 0.6948, 0.4276], ["I", "2i", 0.3958, 0.838, 0.1395]], "relaxed_in": "r²SCAN+rVV10", "starting_structure": "a measured one from the Crystallography Open Database"}, "values": {"mean_charges_e": {"C": 0.22, "H": 0.11, "N": -1.35, "I": -0.24}, "charges_of_unlike_sites_e": {"C1": 0.03, "C2": 0.46, "C3": 0.04, "C4": 0.26, "C5": 0.04, "C6": 0.48, "H1": 0.08, "H2": 0.13, "H3": 0.09, "H4": 0.11, "H5": 0.12, "H6": 0.09, "H7": 0.15, "I1": -0.35, "I2": -0.01, "I3": -0.36}, "mean_basin_volumes_Å3": {"C": 10.0, "H": 6.0, "N": 11.4, "I": 47.7}}, "ground_state": {"method": "r²SCAN+rVV10", "program": "our DFT code", "energy_above_hull_meV_per_atom": 155, "magnetic_order": "none"}, "notes_on_the_results": {"notes": ["The remaining notes are on the crystal's structure and ground state.", "The crystal's relaxation moved far from the starting structure.", "Its volume ends 5% smaller than in the measured structure from which it began. The calculation leaves out thermal and zero-point expansion.", "In our tests on crystals of molecules, so narrow a gap in r²SCAN+rVV10 was typically 25 to 40% narrower than HSE06's, which may itself be too narrow."]}, "run_times": {"this_property": ["Our DFT code, r²SCAN+rVV10 single point with Bader charges (34 atoms, 80 k-points): 30 s on 16 vCPUs (AMD EPYC)."]}}